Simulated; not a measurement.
{"formula": "NiTe2", "space_group": "P-3m1", "property": "the elastic constants, and the bulk, shear and Young's moduli, in a hybrid", "method": {"name": "small strains in a hybrid, starting from the crystal as relaxed in B3LYP", "program": "dft", "run_in": "B3LYP", "by_quantity": ["bulk modulus: B3LYP, Hill's mean"], "in_general": "The crystal is strained slightly along each independent direction, in the hybrid that relaxed it and its own magnetic order. Each cell's atoms are relaxed on a coarse k-mesh, and r²SCAN's change of stress on a fine one corrects for that, except in a magnetic or correlated insulator, or where a strain nearly closes r²SCAN's gap. The moduli are Hill's means at 0 K. The DFT code relaxes the crystal and each strained cell's atoms, and gives the stresses. Our own scripts combine them and fit the constants.", "caveats": ["Those differ slightly, which adds to the error of any difference between the runs, and can by itself fail a check."]}, "caution": "Some of these results are doubtful; see the notes after them.", "values": {"bulk_modulus_in_GPa": 25, "shear_modulus_in_GPa": 10, "Young's_modulus_in_GPa": 27}, "structure": {"cell": {"a": 3.908, "c": 5.932}, "sites": [["Ni", "1a", 0, 0, 0], ["Te", "2d", "1/3", "2/3", 0.2241]], "relaxed_in": "B3LYP", "starting_structure": "a measured one from the Crystallography Open Database"}, "notes_on_the_results": {"notes": ["The DFT code strained the relaxed crystal in B3LYP. Its largest moment is 0.51 μB. Its stresses are corrected for a coarse k-mesh by runs of r²SCAN. r²SCAN has next to no gap there, so a second coarse mesh checks that correction. With unscreened exchange a metal's shear constants may be further off.", "Elastic constants in GPa (atoms relaxed under strains of about 2%, x along a and y in the plane of a and b): C₁₁ = 99.0, C₁₂ = 34.3, C₁₃ = 14.9, C₃₃ = 12.6, C₄₄ = 1.9, C₁₄ = −2.6.", "A polycrystal, by Hill's mean: bulk modulus 25.1 GPa, shear modulus 10.2 GPa, Young's modulus 26.9 GPa, Poisson's ratio 0.32. The crystal is so anisotropic that the mean is only a rough guide, since Reuss's and Voigt's bounds put the bulk modulus between 12.5 and 37.6 GPa and the shear modulus between 3.4 and 17.0 GPa.", "With 450 k-points on the coarse mesh in place of 384, the bulk and shear moduli are 26.0 and 9.7 GPa, and single strains' stiffnesses move by up to 41%.", "Held at B3LYP's lattice and not its own, and with its atoms relaxed, r²SCAN gives a bulk modulus of 18.9 GPa and a shear modulus of 10.5 GPa."], "on_the_method": {"caveats": ["The DFT code strained the relaxed crystal in B3LYP. Its largest moment is 0.51 μB. Its stresses are corrected for a coarse k-mesh by runs of r²SCAN.", "r²SCAN has next to no gap there, so a second coarse mesh checks that correction. With unscreened exchange a metal's shear constants may be further off.", "With 450 k-points on the coarse mesh in place of 384, the bulk and shear moduli are 26.0 and 9.7 GPa, and single strains' stiffnesses move by up to 41%."]}}, "run_times": {"this_calculation": ["r²SCAN relaxation in a fixed cell for the elastic constants, 10 runs (3 atoms, 4,693 k-points, spin-polarised): from 56 s to 9.5 min (both of those: 4 steps) on 16 vCPUs, summing to 41 min.", "B3LYP relaxation in a fixed cell for the elastic constants, 5 runs (3 atoms, 384 k-points, spin-polarised): from 3.0 min (3 steps) to 23 min (4 steps) on 16 vCPUs, summing to 48 min.", "r²SCAN single point for the elastic constants, 18 runs (3 atoms, spin-polarised): from 6 s (384 k-points) to 15 s (450 k-points) on 4 vCPUs, summing to 3.0 min.", "r²SCAN single point for the elastic constants, 10 runs (3 atoms, 4,693 k-points, spin-polarised): 22 s to 5.8 min each on 16 vCPUs, summing to 26 min.", "B3LYP single point for the elastic constants, 4 runs (3 atoms, 450 k-points, spin-polarised): 7.7 to 26 min each on 16 vCPUs, summing to 57 min.", "Together these used 46 vCPU-hours."]}}